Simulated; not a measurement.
{"formula": "Y4Fe3B6", "space_group": "C2/m", "property": "magnetic moments under pressure", "method": {"name": "r²SCAN, from cells of slightly less and more volume with the shape and atoms relaxed, at 0 K", "program": "dft", "known_error": "In our tests of r²SCAN on three strongly magnetic metals, the net moment's fall with pressure was within 12% of the measured one in two of them, but three times too small in YFe₂, and in 29 crystals whose d ln m/d ln V was 1 or more, another meta-GGA found no magnetic order in half, and typically differed by a factor of two in the rest."}, "notes": ["The remaining notes are on the crystal's structure and ground state.", "r²SCAN puts the magnetic metals Cr, Fe and Co too low in energy beside many of their compounds, so one that has been made can seem unstable, most of all where that element is among its competing phases.", "r²SCAN can give a metal moments that are too large, or that the real one lacks, and can choose the wrong order."], "caution": "The crystal's structure or ground state is in some doubt; see the notes after the results.", "structure": {"cell": {"a": 9.312, "b": 5.346, "c": 7.526, "beta": 105.2}, "sites": [["Y", "4i", 0.2244, 0, 0.769], ["Y", "4i", 0.4444, 0, 0.2318], ["Fe", "2a", 0, 0, 0], ["Fe", "4i", 0.1279, 0, 0.3315], ["B", "4h", 0, 0.1679, 0.5], ["B", "8j", 0.1669, 0.334, 0.5013]], "relaxed_in": "r²SCAN", "starting_structure": "a calculated one from the Materials Project"}, "values": {"log_moment_slope_with_log_volume": 1.33, "hydrostatic_bulk_modulus_GPa": 99.5}, "ground_state": {"method": "r²SCAN", "program": "dft", "energy_above_hull_meV_per_atom": 75, "magnetic_order": "antiferromagnetic"}, "notes_on_the_results": {"notes": ["With 2% less and more volume (steps of 0.02 in ln V), and the shape and atoms relaxed, in the same magnetic order, the pressure changes by +2.07 and −1.91 GPa, which is a bulk modulus of 99.5 GPa. Each 1% of volume changes a by 0.23%, b by 0.28% and c by 0.53%, and the angles too.", "The integral of the spin density's size, which is 0.70 μB per atom, changes by −2.80% when squeezed and by +2.53% when stretched, so d ln m/d ln V is 1.33.", "The remaining notes are on the crystal's structure and ground state.", "The crystal's relaxation began in space group R-3m with 13 atoms in the primitive cell, and didn't keep that symmetry.", "Against the structure on which the magnetic orders were first compared, the lowest one's relaxation strains the crystal by up to 8.2% and shifts atoms by up to 0.31 Å."]}, "run_times": {"this_property": ["r²SCAN relaxation in a fixed cell, 9 runs (26 atoms, 288 k-points, spin-polarised): from 37 s (2 steps) to 1.8 min (4 steps) on 16 vCPUs (AMD EPYC), summing to 10 min."]}}